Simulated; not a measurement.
{"material": "amorphous Zr₂Al₂O₇", "defect": "Nb in place of Zr", "method": "These results are calculated by density functional theory, in the hybrid HSE06 unless a key names another functional. The film is modelled by 6 periodic cells, with no surface, which were chosen from 8 for a low energy and a wide gap. First the learned potential PET-MAD-S 1.6 quenched them from the melt at about 60 K/ps, with springs to keep hot anions from pairing. r²SCAN then aged each by keeping whichever of over 100 local disturbances lowered it, and r²SCAN+rVV10 relaxed it to zero stress. Plain r²SCAN then relaxed its atoms once more. Each site is a random Zr atom of a cell. The film only relaxes about the defect, and isn't melted or annealed with it, so an impurity that was there during growth may be bonded otherwise. Our plane-wave PAW DFT code relaxed each charge at fixed volume and spin, first in r²SCAN (500 eV) from distorted starts and from the neighbouring charges' structures, and then in HSE06 (450 eV) from the best of those, at Γ. Spin–orbit coupling and zero-point motion are left out. Charged cells have Kumagai and Oba's correction, and vertical levels that of Gake et al., both in our own code, with the film's dielectric constants from perturbation theory in r²SCAN, at Γ in one to three of its cells.", "known_error": "In our tests, mostly on vacancies, H and main-group guests in oxides and nitrides, a site's thermodynamic level in HSE06 moved by 0.05 eV in VASP at the same structures (root mean square), by 0.2 in a cell four times as large, and by 0.2 with 60% more starts, which moved a mean of six sites by 0.1. Most hardly moved, and a few by 1 eV or more. Those starts moved HSE06's vertical levels by 0.4 eV, and formation energies in both HSE06 and r²SCAN by 0.2, apart from two sites in Si₃N₄. Where we compared them, HSE06's gaps of such cells lay from about 1.5 eV under measured ones (SiO₂ and AlN) to about 1 over (Nb₂O₅), so whether a level near an edge is in a real film's gap isn't settled.", "check_against_measurements": "In HSE06, eleven vertical levels in amorphous oxides were 0.9 eV from measured absorption, photoemission and detrapping energies (root mean square), which misses our bar of 0.6, though an absorption also has the attraction that these leave out. The error in a change was 1.2 eV, against 2.1 for predicting none. HSE06's thermodynamic levels in two silicate glasses failed against redox potentials in melts: under 80% of pairs were in order, and changes were worse than predicting none. A melt compensates each charge and these cells don't, and the errors follow the defect's charge, by about 1 eV for each unit.", "definitions": "A level is the Fermi level at which two relaxed charges are equal in energy, whatever barrier lies between them. A vertical level keeps the atoms of its first charge, and has no attraction between electron and hole. Each method's edges are its own highest filled and lowest empty levels of the same cell with nothing added. They can be tail states, and they and the film's own traps can lie on the miscoordinated atoms that a fast quench leaves. U is the level at which a charge gains an electron less that at which it loses one. It is given only at sites where every carrier is on or beside the defect, and the spin on the Nb changes in both steps with no bond between anions made or broken, so its mean needn't be the difference of the mean levels. A carrier counts as spread if under about half of it lies in a sphere of 15 atoms' volume. So small a cell can't hold a shallow, hydrogen-like state. A state with no unpaired electron is spin-restricted. Each method has its own state of each charge, which is the lowest that it found, except that one with a spread carrier has to be 0.7 eV lower to count, and one with a carrier trapped elsewhere 0.5 eV. Charges that weren't tried can be lower, as the film itself can trap further carriers. A bond is any contact within 0.45 Å of the covalent radii's sum that no third atom bridges at over 80°. Formation energies have the Fermi level at the method's own valence edge, and exchange atoms with bcc Nb and ω-Zr. They leave out what the glass itself gained, where undoing the defect shows a gain. If the Nb held all the change, its formal valence would be the charge plus 4. An atom's spin or share is that in its Voronoi cell.", "charges_tried": ["+1", "0", "−1"], "site": "4 of 6", "place_angstrom": [9.41, 3.4, 3.21], "bonds_of_the_Zr_that_was_there_in_r2scan": "O at 2.06, O at 2.08, O at 2.11, O at 2.11, O at 2.20, O at 2.20, O at 2.43 Å", "the_host_cells_atoms_by_number_of_bonds_in_r2scan": {"Al": {"4": 10, "5": 8, "6": 2}, "O": {"2": 2, "3": 54, "4": 13, "5": 1}, "Zr": {"5": 1, "6": 8, "7": 10, "8": 1}}, "structure_before_relaxing_made_from_the_r2scan_host": {"lattice_angstrom": [[10.825, 0.363, -0.146], [0.36, 10.8, 0.11], [-0.147, 0.114, 10.931]], "positions_angstrom": {"Al1": [8.62, 1.6, 8.9], "Al2": [7.58, 10.21, 0.3], "Al3": [9.9, 3.07, 6.56], "Al4": [7.28, 7.01, 9.49], "Al5": [2.55, 7.29, 1.94], "Al6": [4.23, 2.61, 1.33], "Al7": [7.4, 5.77, 1.21], "Al8": [0.47, 0.32, 7.69], "Al9": [0.63, 0.97, 4.49], "Al10": [3.41, 1.1, 4.15], "Al11": [5.43, 6.5, 3.53], "Al12": [4.3, 4.5, 7.26], "Al13": [2.96, 9.18, 3.81], "Al14": [6.0, 3.12, 3.83], "Al15": [-0.04, 1.85, 0.77], "Al16": [7.26, 8.46, 2.86], "Al17": [5.66, 9.37, 5.38], "Al18": [8.4, 4.58, 8.65], "Al19": [2.14, 2.72, 6.81], "Al20": [8.94, 8.15, 7.1], "O21": [10.21, 2.54, 4.97], "O22": [6.53, 9.32, 1.5], "O23": [3.67, 8.76, 9.24], "O24": [0.43, 10.71, 1.55], "O25": [4.21, 10.71, 0.08], "O26": [4.81, 0.51, 8.17], "O27": [4.79, 2.16, 4.75], "O28": [2.15, 1.82, 5.27], "O29": [8.53, 4.0, 7.0], "O30": [3.69, 6.69, 3.3], "O31": [4.61, 6.11, 6.29], "O32": [0.76, 6.1, 5.64], "O33": [2.18, 10.78, 3.63], "O34": [6.29, 4.76, 0.22], "O35": [-0.23, 4.74, 3.29], "O36": [3.4, 4.2, 1.33], "O37": [8.05, 9.9, 3.7], "O38": [4.32, 10.17, 4.61], "O39": [8.63, 4.89, 4.64], "O40": [10.26, 11.22, 3.91], "O41": [4.17, 5.38, 8.77], "O42": [3.5, 7.03, 0.4], "O43": [6.34, 9.62, 10.0], "O44": [1.32, 6.0, 1.52], "O45": [7.97, 8.26, 8.53], "O46": [9.11, 2.29, 1.45], "O47": [7.23, 1.41, 7.67], "O48": [8.36, 7.0, 5.92], "O49": [5.66, 8.69, 7.03], "O50": [9.15, 9.68, 1.04], "O51": [2.59, 8.17, 5.22], "O52": [3.8, 2.76, 7.63], "O53": [1.46, 5.86, 9.66], "O54": [1.82, 1.6, 0.18], "O55": [6.36, 6.85, 2.08], "O56": [3.65, 8.99, 2.11], "O57": [10.57, 7.65, 7.48], "O58": [10.7, 8.15, 10.39], "O59": [1.82, 1.35, 8.07], "O60": [0.53, 3.49, 7.22], "O61": [8.59, 10.71, 9.57], "O62": [8.31, 6.47, 10.85], "O63": [1.35, 8.34, 2.83], "O64": [5.57, 7.18, 9.95], "O65": [4.28, 2.88, 10.47], "O66": [8.04, 4.44, 2.07], "O67": [5.87, 3.84, 6.74], "O68": [10.41, 8.63, 4.76], "O69": [6.79, 1.08, 0.3], "O70": [8.05, 3.19, 9.64], "O71": [8.78, 9.86, 6.69], "O72": [3.44, 1.49, 2.39], "O73": [2.33, 7.25, 7.62], "O74": [7.53, 2.31, 4.31], "O75": [1.0, 10.54, 6.13], "O76": [5.95, 4.93, 4.22], "O77": [0.12, 3.72, 0.63], "O78": [2.59, 4.58, 6.71], "O79": [10.08, 1.5, 10.01], "O80": [9.78, 1.59, 7.48], "O81": [2.48, 4.45, 4.0], "O82": [8.9, 7.62, 2.83], "O83": [6.11, 8.03, 4.27], "O84": [0.55, 2.24, 2.78], "O85": [1.88, 9.37, 0.04], "O86": [9.94, 5.39, 8.88], "O87": [7.17, 5.76, 8.25], "O88": [0.75, 9.53, 8.53], "O89": [5.77, 2.88, 2.13], "O90": [6.55, 10.82, 5.9], "Zr91": [4.49, 7.41, 8.03], "Zr92": [0.79, 5.48, 7.75], "Zr93": [1.76, 7.99, 9.61], "Zr94": [8.18, 0.37, 4.97], "Zr95": [7.35, 2.85, 0.66], "Zr96": [2.52, 10.81, 1.46], "Zr97": [4.41, 5.19, -0.19], "Zr98": [10.46, 10.26, 10.58], "Zr99": [5.48, 1.82, 6.74], "Zr100": [9.79, 6.57, 4.32], "Zr101": [1.53, 4.06, 2.33], "Zr102": [7.21, 5.27, 6.0], "Zr103": [2.76, 5.99, 5.14], "Zr104": [10.26, 9.55, 2.82], "Zr105": [10.56, 6.12, 10.76], "Zr106": [4.77, 8.91, 11.19], "Zr107": [3.39, 1.39, 9.45], "Zr108": [0.95, 8.51, 6.37], "Zr109": [7.04, 10.16, 8.16], "Nb110": [9.41, 3.4, 3.21]}}, "gap_in_hse06_ev": 5.17, "gap_in_r2scan_ev": 4.0, "levels": [{"charges": "+1/0", "above_valence_edge_in_hse06_ev": 3.73, "below_conduction_edge_in_hse06_ev": 1.45, "above_valence_edge_in_r2scan_ev": 3.12}, {"charges": "0/−1", "above_valence_edge_in_hse06_ev": 4.81, "below_conduction_edge_in_hse06_ev": 0.36, "above_valence_edge_in_r2scan_ev": 4.0}], "vertical_levels": [{"from_charge": "+1", "to_charge": "0", "above_valence_edge_in_hse06_ev": 4.77, "below_conduction_edge_in_hse06_ev": 0.4}, {"from_charge": "0", "to_charge": "+1", "above_valence_edge_in_hse06_ev": 2.67, "below_conduction_edge_in_hse06_ev": 2.5}, {"from_charge": "−1", "to_charge": "0", "above_valence_edge_in_hse06_ev": 3.68, "below_conduction_edge_in_hse06_ev": 1.49}], "u_by_charge_in_hse06_ev": {"0": 1.09}, "gained_by_the_glass_itself_in_r2scan_ev": 0.07, "states_in_hse06": [{"charge": "+1", "unpaired_electrons": 0, "lowest_of_the_charges_tried_at_fermi_levels": "below 3.73 eV", "formation_energy_in_r2scan_ev": 0.07, "correction_included_in_hse06_ev": 0.13, "bonds_of_the_added_Nb": "O at 1.87, O at 1.99, O at 1.99, O at 2.01, O at 2.01, O at 2.14 Å", "unpaired_electrons_tried_in_either_method": [0], "starts": {"HSE06": 1, "r²SCAN": 9}, "largest_force_ev_per_angstrom": 0.017, "relaxed_positions_of_atoms_that_moved_over_0.15_angstrom": {"Al7": [7.56, 5.91, 1.46], "Al15": [0.04, 1.92, 0.62], "O21": [10.21, 2.69, 4.85], "O22": [6.6, 9.17, 1.47], "O34": [6.58, 4.72, 0.14], "O35": [-0.26, 4.85, 3.14], "O36": [3.56, 4.21, 1.3], "O39": [8.76, 4.79, 4.66], "O41": [4.22, 5.41, 8.91], "O46": [9.3, 2.45, 1.52], "O55": [5.89, 6.48, 1.79], "O63": [1.37, 8.46, 2.75], "O65": [4.43, 2.72, 10.51], "O68": [10.38, 8.57, 4.58], "O69": [7.02, 1.04, 0.53], "O74": [7.32, 2.24, 4.69], "O82": [8.36, 7.14, 2.77], "O84": [0.6, 2.44, 2.83], "Zr97": [4.73, 5.35, -0.02], "Zr101": [1.69, 4.14, 2.2], "Zr104": [10.35, 9.79, 2.8], "Nb110": [9.65, 3.58, 3.13]}}, {"charge": "0", "unpaired_electrons": 1, "carriers": "on or beside the defect", "lowest_of_the_charges_tried_at_fermi_levels": "above 3.73 eV and below 4.81 eV", "formation_energy_in_r2scan_ev": 3.19, "bonds_of_the_added_Nb": "O at 1.97, O at 2.01, O at 2.04, O at 2.04, O at 2.11, O at 2.19 Å", "atoms_with_most_spin": [{"atom": "Nb110", "spin": 0.75}], "other_minima": [{"uncorrected_energy_over_this_in_hse06_ev": 0.25, "unpaired_electrons": 1}], "unpaired_electrons_tried_in_either_method": [1], "starts": {"HSE06": 3, "r²SCAN": 11}, "largest_force_ev_per_angstrom": 0.022, "relaxed_positions_of_atoms_that_moved_over_0.15_angstrom": {"Al7": [7.55, 5.94, 1.45], "Al15": [0.05, 1.92, 0.62], "Al16": [7.27, 8.58, 2.97], "O21": [10.22, 2.73, 4.85], "O22": [6.59, 9.18, 1.49], "O34": [6.55, 4.72, 0.1], "O35": [-0.18, 4.91, 3.21], "O40": [10.2, 11.37, 3.97], "O41": [4.21, 5.4, 8.92], "O46": [9.29, 2.46, 1.44], "O55": [5.87, 6.48, 1.78], "O63": [1.37, 8.47, 2.75], "O65": [4.41, 2.74, 10.52], "O68": [10.37, 8.58, 4.58], "O69": [6.98, 1.05, 0.54], "O74": [7.23, 2.23, 4.83], "O82": [8.34, 7.16, 2.76], "O84": [0.68, 2.36, 2.85], "Zr94": [8.12, 0.37, 5.11], "Zr97": [4.7, 5.33, -0.01], "Zr101": [1.65, 4.14, 2.28], "Zr104": [10.35, 9.81, 2.82], "Nb110": [9.63, 3.59, 3.1]}}, {"charge": "−1", "unpaired_electrons": 2, "carriers": "on or beside the defect", "lowest_of_the_charges_tried_at_fermi_levels": "above 4.81 eV", "formation_energy_in_r2scan_ev": 7.19, "correction_included_in_hse06_ev": 0.09, "bonds_of_the_added_Nb": "O at 2.06, O at 2.10, O at 2.11, O at 2.12, O at 2.18, O at 2.24 Å", "atoms_with_most_spin": [{"atom": "Nb110", "spin": 1.44}], "other_minima": [{"uncorrected_energy_over_this_in_hse06_ev": 0.12, "unpaired_electrons": 0}], "unpaired_electrons_tried_in_either_method": [0, 2], "starts": {"HSE06": 3, "r²SCAN": 18}, "largest_force_ev_per_angstrom": 0.012, "relaxed_positions_of_atoms_that_moved_over_0.15_angstrom": {"Al7": [7.56, 6.0, 1.45], "Al9": [0.64, 1.13, 4.43], "Al15": [0.08, 1.94, 0.55], "Al16": [7.26, 8.62, 2.98], "O21": [10.32, 2.73, 4.91], "O34": [6.52, 4.71, 0.03], "O35": [-0.23, 4.97, 3.13], "O40": [10.19, 11.42, 3.95], "O46": [9.33, 2.45, 1.29], "O55": [5.85, 6.48, 1.76], "O63": [1.37, 8.47, 2.76], "O65": [4.37, 2.76, 10.53], "O68": [10.36, 8.59, 4.57], "O69": [6.94, 1.08, 0.55], "O74": [7.23, 2.24, 4.85], "O77": [0.32, 3.78, 0.53], "O79": [10.19, 1.46, 9.86], "O80": [9.75, 1.54, 7.34], "O82": [8.31, 7.2, 2.76], "O84": [0.71, 2.32, 2.8], "Zr94": [8.14, 0.4, 5.14], "Zr97": [4.68, 5.31, -0.01], "Zr104": [10.34, 9.83, 2.82], "Nb110": [9.55, 3.49, 3.1]}}]}